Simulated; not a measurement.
{"formula": "ScAg2", "space_group": "I4/mmm", "property": "vacancy", "of": {"defect": "Sc vacancy", "charge": 0}, "method": {"name": "r²SCAN supercell, relaxed in a fixed cell", "program": "dft", "known_error": "In 25 pure metals the vacancy's energy was 0.3 eV from the measured one on average and up to 1.1 eV off; no alloy or metallic compound was checked, and of magnetic compounds only two oxides, whose O vacancies were 0.3 and 0.9 eV too high."}, "notes": ["It is in a supercell of 48 atoms that repeats every 10.0 Å.", "In the compound the chemical potential of Sc is at most its element's, and wherever it is lower, the vacancy costs less by as much."], "caution": "Some of these results are doubtful; see the notes after them.", "values": {"formation_energy_with_its_atom_put_in_its_element_eV": 2.65, "the_same_with_no_atom_moved_eV": 2.74, "element_as": "hcp Sc (space group P6_3/mmc, ferromagnetic in r²SCAN, unlike the real metal; the moments lower that metal by about 40 meV per Sc atom)", "change_of_net_moment_muB": 0.0}, "structure": {"cell": {"a": 3.535, "c": 8.911}, "sites": [["Sc", "2a", 0, 0, 0], ["Ag", "4e", 0, 0, 0.3331]], "relaxed_in": "r²SCAN", "starting_structure": "a calculated one from the Materials Project"}, "ground_state": {"method": "r²SCAN", "program": "dft", "energy_above_hull_meV_per_atom": 0, "magnetic_order": "none"}, "notes_on_the_results": {"notes": ["The energy with no atom moved is rough, since it adds the gain by relaxing as found on the relaxation's coarser k-points.", "Relaxing moves the nearest atoms: 10 Ag by 0.07 Å inwards on average.", "The final run's finer k-points lowered the vacancy's energy by 0.09 eV, which is included. A learned potential (PET-OMat) gave DFT its first guess, and found no other low minimum by pushing the atoms around this vacancy."]}, "run_times": {"this_property": ["The learned potential PET-OMat, relaxations of a supercell with a vacancy (47 atoms, 1 defect position): 31 s on 16 vCPUs (AMD EPYC).", "r²SCAN relaxation in a fixed cell, 2 runs (16 k-points, 4 steps): 16 s (48 atoms) and 17 s (47 atoms) on 16 vCPUs (AMD EPYC).", "r²SCAN single point, 3 runs (47 atoms): from 25 s (16 k-points, spin-polarised) to 40 s (200 k-points) on 16 vCPUs (AMD EPYC), summing to 91 s.", "r²SCAN single point, 3 runs: from 2 s (3 atoms, 256 k-points) to 96 s (47 atoms, 16 k-points) on 4 vCPUs, summing to 1.8 min.", "Together these used 48 vCPU-minutes.", "Its runs, timed or not, include those on the perfect crystal, but not any shared ones behind its element's energy."]}}